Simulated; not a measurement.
{"formula": "Nb2Pt3S8", "space_group": "Pbam", "property": "refractive index and optical absorption", "method": {"name": "r²SCAN by independent particles, moved to HSE06's gap, without excitons, local fields, phonons or spin–orbit coupling", "program": "dft", "known_error": "In our tests on 54 crystals with direct gaps over 1.2 eV, it missed the refractive index measured below the gap by 3% on average, while Abbe numbers were about a quarter too high, and absorption near the edge was often only half the measured."}, "notes": ["If p, d or f levels of Pt form a band edge, spin–orbit coupling mixes them, which can brighten a weak or forbidden transition, though not one that parity forbids, and can shrink the spread between polarisations.", "The onsets share the error of HSE06's gap. In our tests on nine compounds of Pd, Pt or Ir without moments, none an oxide, fluoride or chloride, HSE06 missed the measured gap by 0.3 eV on average, either way."], "structure": {"cell": {"a": 10.62, "b": 14.566, "c": 3.471}, "sites": [["Pt", "2a", 0, 0, 0], ["Pt", "4g", 0.1421, 0.2741, 0], ["Nb", "4h", 0.197, 0.8761, 0.5], ["S", "4g", 0.0301, 0.8419, 0], ["S", "4g", 0.2201, 0.999, 0], ["S", "4h", 0.0716, 0.371, 0.5], ["S", "4h", 0.2362, 0.7098, 0.5]], "relaxed_in": "r²SCAN", "starting_structure": "a guess, made by putting other elements into another crystal's structure, and relaxing or resizing it with learned potentials"}, "values": {"refractive_index_at_long_wavelengths": 3.45, "electronic_permittivity": 11.9, "refractive_index_at_589_nm": 3.37, "refractive_index_at_589_nm_by_polarisation": {"along a": 3.37, "along b": 3.5, "along c": 3.27}, "birefringence_at_long_wavelengths": 0.198, "birefringence_at_589_nm": 0.224, "abbe_number": null, "onset_of_direct_absorption_at_1_per_μm_eV": 1.22, "onset_above_band_gap_eV": 0.27, "onset_of_direct_absorption_at_10_per_μm_eV": 1.46, "direct_absorption_at_589_nm_per_μm": 23, "efficiency_of_an_ideal_solar_cell_0.5_μm_thick_by_direct_absorption_percent": 23.9}, "ground_state": {"method": "r²SCAN", "program": "dft", "energy_above_hull_meV_per_atom": 0, "magnetic_order": "none"}, "notes_on_the_results": {"notes": ["Every transition is moved up by 0.34 eV, which makes the least direct gap 1.15 eV, as in HSE06. The band gap in HSE06 is 0.95 eV, and without phonons nothing is absorbed between the two.", "The transition across r²SCAN's least direct gap, at Γ, is forbidden or nearly so: its Kane energy 2|p|²/m is under 0.01 eV. The first transition at that point whose mean Kane energy is 1 eV or more lies 0.23 eV higher.", "Some polarisation reaches 1 per μm at 1.18 eV, and at 1.41 eV all of them do, a spread of 0.22 eV. By axis, it is first reached at 1.23 eV along a, 1.18 eV along b and 1.41 eV along c.", "Up to 8 eV, the mean ε₂, smoothed, has peaks of 9.3 at 1.6 eV and 12 at 3.4 eV.", "Light of 589 nm lies above the direct gap, so the index there is the real part of a complex one, which we haven't tested and which can change fast with the wavelength. The mean index doesn't rise from 656 nm to 486, where it is 3.54 and 3.41, so it has no Abbe number.", "Sunlight (AM1.5G) offers 50.7 mA/cm² above the band gap of 0.95 eV, of which a film 500 nm thick on a mirror, with no reflection at its front, absorbs 39.3 by direct transitions. With only the radiative loss of a perfect absorber with that gap, a film's efficiency would be 23.9%.", "Spin–orbit coupling, which is left out, narrows the band gap by 0.06 eV, but hardly changes the least direct one.", "The remaining notes are on the crystal's structure and ground state.", "At its size, the gap in r²SCAN is typically 20 to 40% too narrow, by our tests, and can be under half the real one."]}, "run_times": {"this_property": ["HSE06 single point with band energies (26 atoms, 32 k-points, bands at 5 k-points): 49 s on 32 vCPUs (AMD EPYC).", "HSE06 single point (26 atoms, 32 k-points): 2.7 min on 32 vCPUs (AMD EPYC).", "r²SCAN single point with independent-particle optics, 2 runs (26 atoms, 72 k-points): 28 s (1 k-point for the optics, 87 empty bands) and 7.7 min (152 empty bands) on 16 vCPUs (AMD EPYC).", "Together these used 4.0 vCPU-hours."]}}